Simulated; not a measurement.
{"formula": "Sr2DyRuO6", "space_group": "P2_1/c", "property": "phonon spectrum", "method": {"name": "harmonic phonons by finite displacements in r²SCAN", "program": "Our DFT code for the forces and phonopy 4.13 for the interpolation, with our own scripts for the force constants and sums", "known_error": "In our tests of r²SCAN on magnetic insulators, mostly with a U, the highest optical frequency at Γ, without any longitudinal shift, was typically 1% from the measured one and at worst 35% (17 crystals), and the entropy, which lacks the spins' part, up to 22% too low (4)."}, "notes": ["The force constants are from frozen waves at 8 distinct wavevectors, on a superlattice that is at least 11 Å across.", "The LO–TO splitting is from Born charges and ε∞ found by perturbation theory in our DFT code with PBEsol+U, on the crystal as relaxed in PBEsol+U, with a U of 3.5 eV on Ru, so the longitudinal modes and the highest frequency are less sure than the rest.", "The sums over the modes are given whether or not the crystal survives to each temperature, and leave out anharmonicity, thermal expansion and the spins' part.", "The sums also lack the part of the 4f electrons that are held in the core.", "An instability between the calculated wavevectors could be missed, as could a weak one to a uniform strain.", "The Debye temperature is that of a Debye spectrum with the same mean frequency, and can lie far from the usual one, which rests on the sound waves.", "The dispersion's lines are in the reciprocal axes of the conventional cell, and run from Γ up to the wave that doubles the primitive cell. A point with * is interpolated, which is least sure for the lowest branches, and can make a real mode imaginary. At ζ = 0 the longitudinal modes have their shift for that direction.", "Wavevectors q are in the reciprocal axes of the conventional cell.", "Our tests of these vibrations against measurement had no crystal with a partly filled 4f shell in the core.", "The remaining notes are on the crystal's structure and ground state.", "Dy is calculated as trivalent, with its 4f electrons held in the core, so their moment and levels are left out. Its PAW file is pslibrary's, regenerated with an added f projector that was set by agreement with VASP.", "r²SCAN can choose the wrong magnetic order, or give one to a crystal that really has none."], "caution": "The crystal's structure or ground state is in some doubt; see the notes after the results.", "structure": {"cell": {"a": 5.767, "b": 5.808, "c": 9.972, "beta": 124.99}, "sites": [["Sr", "4e", 0.2583, 0.0336, 0.7508], ["Dy", "2a", 0, 0, 0], ["Ru", "2d", 0.5, 0, 0.5], ["O", "4e", 0.1945, 0.0174, 0.2667], ["O", "4e", 0.2693, 0.6998, 0.0375], ["O", "4e", 0.3423, 0.2301, 0.0392]], "relaxed_in": "r²SCAN", "starting_structure": "a calculated one from the Materials Project"}, "values": {"has_imaginary_modes": false, "highest_frequency_cm-1": 763, "optical_frequencies_at_gamma_cm-1": [83, 88, 96, 102, 110, 112, 117, 122, 122, 129, 131, 137, 142, 142, 145, 148, 154, 169, 185, 192, 196, 203, 203, 211, 218, 244, 264, 266, 266, 277, 287, 308, 327, 333, 348, 354, 359, 366, 382, 385, 394, 394, 400, 426, 429, 517, 521, 531, 532, 536, 550, 569, 571, 577, 696, 737, 763], "frequencies_at_zone_boundary_cm-1": {"q = (0, 0, 1/2)": [57, 57, 60, 60, 107, 107, 111, 111, 115, 115, 117, 117, 127, 127, 140, 140, 151, 151, 162, 162, 174, 174, 197, 197, 207, 207, 212, 212, 243, 243, 274, 274, 283, 283, 316, 316, 343, 343, 359, 359, 382, 382, 398, 398, 412, 412, 426, 426, 520, 520, 536, 536, 561, 561, 572, 572, 705, 705, 752, 752], "q = (1/2, 0, 0)": [60, 70, 77, 89, 90, 96, 97, 104, 105, 110, 114, 122, 138, 149, 151, 152, 164, 166, 173, 175, 181, 182, 187, 191, 199, 205, 205, 206, 242, 246, 254, 255, 305, 305, 325, 334, 346, 348, 360, 369, 370, 373, 378, 379, 423, 426, 439, 443, 547, 550, 553, 556, 558, 561, 562, 566, 729, 731, 743, 744], "q = (1/2, 1/2, 1/2)": [67, 67, 82, 82, 90, 90, 104, 104, 105, 105, 118, 118, 123, 123, 133, 133, 134, 134, 183, 183, 190, 190, 200, 200, 212, 212, 214, 214, 261, 261, 276, 276, 293, 293, 324, 324, 329, 329, 357, 357, 377, 377, 390, 390, 428, 428, 429, 429, 526, 526, 531, 531, 549, 549, 579, 579, 696, 696, 742, 742], "q = (0, 1/2, 1/2)": [67, 67, 84, 84, 91, 91, 99, 99, 104, 104, 123, 123, 145, 145, 168, 168, 169, 169, 178, 178, 181, 181, 186, 186, 199, 199, 204, 204, 240, 240, 271, 271, 301, 301, 324, 324, 354, 354, 368, 368, 374, 374, 384, 384, 414, 414, 429, 429, 554, 554, 558, 558, 560, 560, 562, 562, 729, 729, 744, 744], "q = (1/2, 0, 1/2)": [74, 74, 78, 78, 94, 94, 98, 98, 109, 109, 121, 121, 130, 130, 148, 148, 161, 161, 174, 174, 181, 181, 181, 181, 206, 206, 210, 210, 244, 244, 273, 273, 288, 288, 332, 332, 355, 355, 356, 356, 363, 363, 381, 381, 429, 429, 439, 439, 534, 534, 549, 549, 555, 555, 572, 572, 722, 722, 743, 743], "q = (1/2, 1/2, 0)": [75, 75, 81, 81, 95, 95, 96, 96, 102, 102, 112, 112, 129, 129, 132, 132, 175, 175, 177, 177, 188, 188, 188, 188, 209, 209, 216, 216, 247, 247, 288, 288, 301, 301, 322, 322, 334, 334, 364, 364, 368, 368, 383, 383, 423, 423, 437, 437, 531, 531, 540, 540, 566, 566, 570, 570, 715, 715, 734, 734], "q = (0, 1/2, 0)": [77, 77, 83, 83, 92, 92, 99, 99, 104, 104, 120, 120, 128, 128, 161, 161, 162, 162, 177, 177, 181, 181, 187, 187, 202, 202, 219, 219, 240, 240, 276, 276, 306, 306, 318, 318, 339, 339, 372, 372, 376, 376, 384, 384, 413, 413, 431, 431, 533, 533, 556, 556, 560, 560, 569, 569, 721, 721, 742, 742]}, "dispersion_cm-1": {"(ζ, 0, 0)": {"ζ = 0": [0, 0, 0, 83, 89, 96, 102, 110, 112, 117, 122, 122, 129, 134, 137, 142, 142, 148, 148, 154, 169, 185, 195, 200, 203, 211, 218, 243, 244, 264, 266, 267, 278, 288, 308, 327, 333, 348, 354, 361, 380, 385, 394, 394, 400, 414, 426, 429, 517, 521, 531, 534, 550, 569, 571, 577, 692, 696, 737, 763], "ζ = 1/4*": [48, 59, 79, 80, 91, 97, 99, 104, 114, 115, 120, 126, 129, 134, 137, 147, 147, 158, 161, 163, 170, 185, 186, 195, 203, 206, 216, 231, 245, 247, 260, 272, 289, 298, 321, 323, 345, 347, 357, 360, 374, 376, 384, 388, 412, 428, 429, 436, 528, 529, 543, 547, 555, 566, 568, 576, 705, 713, 738, 760], "ζ = 1/2": [60, 70, 77, 89, 90, 96, 97, 104, 105, 110, 114, 122, 138, 149, 151, 152, 164, 166, 173, 175, 181, 182, 187, 191, 199, 205, 205, 206, 242, 246, 254, 255, 305, 305, 325, 334, 346, 348, 360, 369, 370, 373, 378, 379, 423, 426, 439, 443, 547, 550, 553, 556, 558, 561, 562, 566, 729, 731, 743, 744]}, "(0, ζ, 0)": {"ζ = 0": [0, 0, 0, 83, 88, 96, 102, 110, 112, 117, 122, 124, 129, 131, 137, 142, 145, 147, 148, 154, 169, 191, 196, 196, 203, 210, 218, 240, 244, 264, 266, 267, 277, 287, 312, 327, 333, 354, 359, 366, 382, 385, 385, 394, 400, 400, 426, 429, 517, 531, 532, 536, 550, 569, 571, 577, 690, 696, 737, 763], "ζ = 1/4*": [45, 51, 76, 86, 91, 95, 101, 102, 112, 116, 120, 124, 127, 131, 131, 139, 155, 157, 163, 170, 171, 191, 191, 198, 202, 204, 215, 235, 241, 252, 269, 282, 284, 299, 313, 324, 331, 352, 363, 368, 374, 383, 389, 396, 399, 406, 430, 430, 530, 535, 537, 546, 547, 569, 570, 576, 700, 709, 734, 761], "ζ = 1/2": [77, 77, 83, 83, 92, 92, 99, 99, 104, 104, 120, 120, 128, 128, 161, 161, 162, 162, 177, 177, 181, 181, 187, 187, 202, 202, 219, 219, 240, 240, 276, 276, 306, 306, 318, 318, 339, 339, 372, 372, 376, 376, 384, 384, 413, 413, 431, 431, 533, 533, 556, 556, 560, 560, 569, 569, 721, 721, 742, 742]}, "(0, 0, ζ)": {"ζ = 0": [0, 0, 0, 83, 89, 96, 102, 110, 112, 119, 122, 122, 129, 137, 140, 142, 142, 145, 148, 154, 169, 185, 192, 203, 203, 211, 218, 244, 244, 264, 266, 267, 277, 288, 308, 327, 333, 348, 354, 365, 380, 385, 394, 394, 400, 404, 426, 429, 518, 521, 531, 536, 550, 569, 571, 577, 688, 696, 737, 763], "ζ = 1/4*": [31, 32, 65, 76, 78, 102, 103, 109, 112, 119, 122, 127, 130, 137, 139, 143, 144, 146, 152, 159, 167, 186, 191, 198, 202, 210, 214, 231, 244, 252, 269, 275, 277, 287, 311, 323, 337, 347, 356, 364, 381, 384, 395, 399, 400, 412, 422, 431, 519, 521, 534, 536, 552, 568, 570, 575, 695, 703, 740, 761], "ζ = 1/2": [57, 57, 60, 60, 107, 107, 111, 111, 115, 115, 117, 117, 127, 127, 140, 140, 151, 151, 162, 162, 174, 174, 197, 197, 207, 207, 212, 212, 243, 243, 274, 274, 283, 283, 316, 316, 343, 343, 359, 359, 382, 382, 398, 398, 412, 412, 426, 426, 520, 520, 536, 536, 561, 561, 572, 572, 705, 705, 752, 752]}}, "density_of_states": {"bin_width_cm-1": 40, "percent_of_modes": [0, 4, 14, 10, 12, 6, 6, 5, 7, 9, 7, 0, 0, 9, 4, 0, 0, 2, 4, 0]}, "mean_frequency_cm-1": 303, "mean_frequency_by_element_cm-1": {"Sr": 126, "Dy": 150, "Ru": 271, "O": 393}, "debye_temperature_of_the_mean_frequency_K": 581, "widest_gap_cm-1": 107, "branch_groups": [{"branches": 48, "range_cm-1": [0, 443], "kinetic_energy_percent": {"O": 51, "Sr": 25, "Dy": 12, "Ru": 11}}, {"branches": 8, "range_cm-1": [517, 581], "kinetic_energy_percent": {"O": 95}}, {"branches": 4, "range_cm-1": [688, 763], "kinetic_energy_percent": {"O": 96}}], "zero_point_energy_meV_per_atom": 56.3, "vibrational_free_energy_meV_per_atom": {"50 K": 56, "100 K": 54, "200 K": 42, "298 K": 22, "600 K": -78, "1000 K": -267}, "vibrational_entropy_J_per_K_mol_atoms": {"50 K": 1.8, "100 K": 6.6, "200 K": 15.9, "298 K": 23.4, "600 K": 38.9, "1000 K": 51.2}, "isochoric_heat_capacity_J_per_K_mol_atoms": {"50 K": 4.1, "100 K": 10.0, "200 K": 17.0, "298 K": 20.3, "600 K": 23.5, "1000 K": 24.4}, "isochoric_specific_heat_at_298_K_J_per_g_K": 0.38, "mean_on_site_force_constant_N_per_m": {"Sr": 98, "Dy": 265, "Ru": 559, "O": 175}, "rms_displacement_along_one_axis_at_298_K_Å": {"Sr": 0.088, "Dy": 0.062, "Ru": 0.053, "O": 0.09}, "rms_displacement_along_one_axis_at_0_K_Å": {"Sr": 0.042, "Dy": 0.029, "Ru": 0.029, "O": 0.059}, "rms_displacement_by_axis_at_298_K_Å": {"Sr": {"a": 0.087, "b": 0.09, "c": 0.088}, "Dy": {"a": 0.062, "b": 0.061, "c": 0.063}, "Ru": {"a": 0.053, "b": 0.053, "c": 0.054}, "O": {"a": 0.088, "b": 0.091, "c": 0.09}}}, "ground_state": {"method": "r²SCAN", "program": "our DFT code", "energy_above_hull_meV_per_atom": 0, "magnetic_order_without_4f_moments": "antiferromagnetic"}, "notes_on_the_results": {"notes": ["The optical frequencies at Γ are without the shift of the longitudinal modes, which takes none above the highest.", "The zone's boundary is listed only where a wave doubles the cell. The softest mode there has 36% of its kinetic energy on Sr, 35% on Dy, 16% on O and 14% on Ru, and moves the atoms mostly along a.", "The forces are those of its calculated antiferromagnetic order at 0 K.", "The remaining notes are on the crystal's structure and ground state.", "Without a U, the gap in r²SCAN of a compound with moments on an open d shell can be several times too narrow.", "The ground state leaves out spin–orbit coupling, which is strong on Ru, and can change or remove the moments, and with them the order and any gap."]}, "run_times": {"this_property": ["Our DFT code, r²SCAN single point, 145 runs (spin-polarised): from 22 s (20 atoms, 96 k-points) to 2.7 min (40 atoms, 48 k-points) on 16 vCPUs, summing to 2.3 h.", "Our DFT code, PBEsol+U single point (20 atoms, 36 k-points, spin-polarised): 30 s on 4 vCPUs (AMD EPYC).", "Our DFT code, PBEsol+U single point (20 atoms, 150 k-points, spin-polarised): 30 s on 16 vCPUs (AMD EPYC).", "Our DFT code, PBEsol+U relaxation (20 atoms, 36 k-points, spin-polarised, 6 steps): 47 s on 16 vCPUs (AMD EPYC).", "Our DFT code, PBEsol+U single point with band energies, 2 runs (20 atoms, 150 k-points, spin-polarised): 42 s (bands at 29 k-points) and 65 s (bands at 147 k-points) on 16 vCPUs (AMD EPYC).", "Our DFT code, PBEsol+U DFPT permittivity and Born charges with their ground state (20 atoms, 96 k-points, 384-point k-mesh for the field's response in a reduced basis, spin-polarised): 7.3 min on 32 vCPUs (AMD EPYC).", "phonopy, phonon spectrum and thermal properties from given force constants (20 atoms): 6 s on 4 vCPUs (AMD EPYC).", "phonopy, phonon density of states from given force constants (20 atoms): 3 s on 4 vCPUs (AMD EPYC).", "phonopy, phonon dispersion from given force constants (20 atoms): 2 s on 4 vCPUs (AMD EPYC).", "Together these used 41 vCPU-hours."]}}